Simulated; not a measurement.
{"formula": "TlHg6Se4Br5", "space_group": "I4/m", "property": "effective masses", "method": {"name": "r²SCAN+rVV10 without spin–orbit coupling or phonons, as the bare bands' conductivity masses, averaged over each edge's carriers at 300 K", "program": "The DFT code and BoltzTraP2 26.3.1", "known_error": "In our tests against HSE06 with spin–orbit coupling, r²SCAN's mean masses were 8% off for the electrons of 12 semiconductors and 13% off for the holes of nine, which were mostly too light."}, "notes": ["A carrier's mass is the harmonic mean over directions.", "The distance to the next band is the least at one k-point, among the states within 0.1 eV of the edge.", "Spin–orbit coupling on its heavy atoms can change the masses markedly.", "Coordinates of k are in the reciprocal axes of the conventional cell.", "The remaining notes are on the crystal's structure and ground state.", "Without spin–orbit coupling, the gap in r²SCAN+rVV10 of a halide of Tl or Pb is typically about 10% too narrow."], "values": {"electron_mass_mₑ": 0.39, "electron_masses_by_direction_mₑ": {"in the ab plane": 0.49, "along c": 0.27}, "electron_density_of_states_mass_mₑ": 0.39, "effective_density_of_conduction_states_at_300_K_per_cm3": 6e+18, "conduction_bottom_at": "Γ", "distance_to_the_next_conduction_band_eV": 0.33, "hole_mass_mₑ": 1.4, "hole_masses_by_direction_mₑ": {"in the ab plane": 1.5, "along c": 1.2}, "hole_density_of_states_mass_mₑ": 2.1, "effective_density_of_valence_states_at_300_K_per_cm3": 7.7e+19, "valence_top_at": "zone-boundary point k = (0.5, 0.5, 0)", "distance_to_the_next_valence_band_eV": 0.1}, "structure": {"cell": {"a": 14.535, "c": 8.727}, "sites": [["Tl", "4d", 0, 0.5, 0.25], ["Hg", "8h", 0.1385, 0.2386, 0], ["Hg", "16i", 0.0396, 0.8229, 0.2667], ["Se", "16i", 0.1319, 0.2068, 0.2843], ["Br", "2a", 0, 0, 0], ["Br", "2b", 0, 0, 0.5], ["Br", "8h", 0.0662, 0.6873, 0], ["Br", "8h", 0.1653, 0.4342, 0]], "relaxed_in": "r²SCAN+rVV10", "starting_structure": "a calculated one from the Materials Project"}, "ground_state": {"method": "r²SCAN+rVV10", "program": "dft", "energy_above_hull_meV_per_atom": 1, "magnetic_order": "none"}, "run_times": {"this_property": ["r²SCAN+rVV10 single point with band energies, 6 runs (32 atoms, 3×3×3 k-mesh): from 17 s (bands at 15 k-points) to 3.2 min (bands at 320 k-points) on 16 vCPUs, summing to 10 min.", "BoltzTraP2, band interpolation and Boltzmann transport (32 atoms, 12 bands, 416 irreducible k-points): 7 s on 4 vCPUs (Intel Xeon).", "Together these used 2.8 vCPU-hours."]}}